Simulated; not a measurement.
{"formula": "CeAuSiH", "space_group": "P-3m1", "property": "magnetic ground state among collinear orders", "method": {"name": "r²SCAN", "program": "dft", "known_error": "On compounds of Ce, Yb and the actinides in our tests, it told rightly whether a magnet has a net moment or is an antiferromagnet in 29 of 41, and gave moments to 30 of 43 that have no magnetic order. Its competing phases and elements may have used any of our builds. Put on one zero, their energies agreed within 0.13 meV per atom in nine of ten, but about one magnetic run in fifty ended in another state."}, "notes": ["The moments are spins alone, and a site's is that within a sphere whose radius is about 0.4 of its atom's shortest bond.", "A label such as Ce1 counts that element's sites, in the structure's order.", "The values with spin–orbit coupling rest on a further run, with no atom moved and the spins started along c. All the others leave it out. A small change in Ce's spin doesn't show that the coupling matters little.", "r²SCAN leaves the 4f electron of trivalent Ce at the Fermi level, which can make an insulator a metal. A partly filled 4f shell has several states in r²SCAN, and a calculation can end in one that is up to 0.1 eV per atom above the lowest.", "r²SCAN can give a metal moments that are too large, or that the real one lacks, and can choose the wrong order.", "The moment on Ce is the spin alone, without the orbital moment, which opposes the spin and is usually larger."], "caution": "Some of these results are doubtful; see the notes after them.", "values": {"magnetic_order": "antiferromagnetic", "kind_of_order_is_decided_in_this_method": false, "net_moment_μB_per_formula_unit": 0.0, "site_moments_μB": {"Ce1": [0.92, -0.92], "Ce2": [0.97, -0.97]}, "with_spin_orbit": {"sizes_of_spin_moments_μB": {"Ce": 0.92}}, "without_it_on_the_same_k_points": {"sizes_of_spin_moments_μB": {"Ce": 0.95}}, "list_of_orders": [{"order": "the ground state's order (spins opposed in none of the Ce1–Ce2 pairs at 4.20 Å, 2/3 of the Ce1–Ce1 pairs at 4.31 Å and 2/3 at 7.46 Å)", "energy_meV_per_magnetic_atom": -69}, {"order": "spins opposed in none of the Ce1–Ce2 pairs at 4.20 Å, 2/3 of the Ce1–Ce1 pairs at 4.31 Å and 1/3 at 7.46 Å", "energy_meV_per_magnetic_atom": -69}, {"order": "spins opposed in half of the Ce1–Ce2 pairs at 4.20 Å, 2/3 of the Ce1–Ce1 pairs at 4.31 Å and 2/3 at 7.46 Å", "energy_meV_per_magnetic_atom": -66}, {"order": "spins opposed in all of the Ce1–Ce2 pairs at 4.20 Å, 2/3 of the Ce1–Ce1 pairs at 4.31 Å and 2/3 at 7.46 Å", "energy_meV_per_magnetic_atom": -46}, {"order": "spins opposed in all of the Ce1–Ce2 pairs at 4.20 Å, none of the Ce1–Ce1 pairs at 4.31 Å and none at 7.46 Å", "energy_meV_per_magnetic_atom": 0}]}, "structure": {"cell": {"a": 4.316, "c": 8.398}, "sites": [["Ce", "1a", 0, 0, 0], ["Ce", "1b", 0, 0, 0.5], ["Au", "2d", "1/3", "2/3", 0.2652], ["Si", "2d", "1/3", "2/3", 0.7501], ["H", "2d", "1/3", "2/3", -0.0503]], "relaxed_in": "r²SCAN", "starting_structure": "a calculated one, made by putting other elements into a structure from the Materials Project or the Crystallography Open Database and relaxing it with the learned potential PET-OMat"}, "ground_state": {"method": "r²SCAN", "program": "dft", "energy_above_hull_meV_per_atom": 0}, "notes_on_the_results": {"notes": ["By their coarse meshes of k-points, the list's energies can be several meV off.", "The magnetic order is undecided, since the lowest states are too close to rank with confidence. One of them has a net moment of 0.5 μB per formula unit, and the values are for another. Spins are parallel out to 4.20 Å, and opposed in 2/3 of the Ce1–Ce1 pairs at 4.32 Å and in 2/3 of the Ce2–Ce2 pairs at 4.32 Å. The spins form alternating (100) layers, 3.7 Å apart.", "This is the lowest state found from ten collinear starts. The list's distances and energies, per Ce, are from rougher runs with fewer k-points, on the structure relaxed from parallel spins. With the two compared states relaxed and with the full k-points, this state lies 71 meV per Ce below the state that parallel spins led to. Some spins of a parallel start turned over by themselves, so there is no relaxed parallel state to compare with. The list leaves out further states, from −66 up.", "Spin–orbit coupling takes the ground state's density of states at the Fermi level from 0.30 to 0.23 per eV per atom."]}}